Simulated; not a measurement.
{"formula": "V2MoO8", "space_group": "C2/m", "property": "elastic stiffness", "method": {"name": "r²SCAN, from the stresses under strains of about 1% with the atoms relaxed, at 0 K", "program": "dft", "known_error": "In our tests of r²SCAN on semiconductors and insulators without moments, the bulk modulus was typically 6% from the measured one (167 crystals), and the shear modulus 4%, mostly too high (57)."}, "notes": ["The constants are the independent ones, in Voigt's notation, with x along a and y in the plane of a and b.", "The first three moduli are a polycrystal's, as Hill's means of Reuss's and Voigt's bounds, and they give the sound speeds and the Debye temperature. The hydrostatic bulk modulus is a single crystal's, in the limit of zero pressure. The minimum conductivity is Cahill's estimate of what vibrations alone would carry in the same solid fully disordered, at high temperature, and isn't the crystal's.", "An elastically stable crystal can still have unstable vibrations.", "The remaining notes are on the crystal's structure and ground state.", "A real form can lie above another if it is made at high pressure or temperature. DFT can also misrank two forms, as r²SCAN puts rutile above anatase, and hcp Co above bcc."], "caution": "The crystal's structure or ground state is in some doubt; see the notes after the results.", "values": {"bulk_modulus_GPa": 169, "shear_modulus_GPa": 80.6, "young_modulus_GPa": 209, "poisson_ratio": 0.29, "elastically_stable": true, "elastic_constants_GPa": {"C11": 354, "C12": 119, "C13": 72.2, "C22": 412, "C23": 54.4, "C33": 293, "C44": 49.1, "C55": 69.6, "C66": 52.9, "C15": 9.1, "C25": -5.2, "C35": -2.9, "C46": -0.1}, "density_g_per_cm3": 3.94, "hydrostatic_bulk_modulus_GPa": 167, "bulk_modulus_bounds_GPa": [167, 172], "shear_modulus_bounds_GPa": [72.6, 88.6], "universal_anisotropy_index": 1.1, "bulk_over_shear_modulus": 2.1, "young_moduli_along_x_y_z_GPa": [307, 368, 276], "linear_compressibilities_along_x_y_z_per_TPa": [1.75, 1.57, 2.69], "longitudinal_sound_speed_km_per_s": 8.38, "transverse_sound_speed_km_per_s": 4.52, "mean_sound_speed_km_per_s": 5.05, "debye_temperature_K": 648, "minimum_lattice_thermal_conductivity_W_per_m_K": 1.8}, "structure": {"cell": {"a": 19.188, "b": 3.71, "c": 3.857, "beta": 90.21}, "sites": [["V", "4i", 0.1896, 0, 0.091], ["Mo", "2a", 0, 0, 0], ["O", "2b", 0, 0.5, 0], ["O", "2c", 0, 0, 0.5], ["O", "4i", 0.0987, 0, 0.0045], ["O", "4i", 0.189, 0, 0.5026], ["O", "4i", 0.2913, 0, 0.9935]], "relaxed_in": "r²SCAN", "starting_structure": "a calculated one from the Materials Project"}, "ground_state": {"method": "r²SCAN", "program": "dft", "energy_above_hull_meV_per_atom": 72, "magnetic_order": "none"}, "notes_on_the_results": {"notes": ["The remaining notes are on the crystal's structure and ground state.", "Another structure of this formula, one from the Materials Project in space group Cm, lies 48 meV per atom below the crystal.", "In r²SCAN, a gap as narrow as this crystal's is often half the real one, or less."]}, "run_times": {"this_property": ["r²SCAN relaxation in a fixed cell for the elastic constants, 9 runs (11 atoms, 3,840 k-points): from 74 s (2 steps) to 9.4 min (7 steps) on 16 vCPUs, summing to 46 min.", "r²SCAN single point for the elastic constants (11 atoms, 3,840 k-points): 78 s on 16 vCPUs (AMD EPYC).", "Together these used 13 vCPU-hours."]}}